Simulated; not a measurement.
{"formula": "LaScP", "space_group": "I4/mmm", "property": "phonon-limited electrical resistivity", "method": {"name": "An attempt at harmonic phonons and their coupling to each spin's electrons by linear response in PBEsol, without spin–orbit coupling", "program": "dft", "known_error": "It leaves out magnons and disorder of the spins, and in our tests it gave 0.24 to 0.79 times the measured resistivities of seven magnets that are ordered at 300 K, and Fe's current a polarisation of 21%, against 77% measured in a film (arXiv:2412.20531)."}, "notes": ["It's in PBEsol since we don't run r²SCAN's linear response on magnets."], "caution": "The crystal's structure or ground state is in some doubt; see the notes after the results.", "values": {"resistivity_300K_microohm_cm": null}, "structure": {"cell": {"a": 4.212, "c": 16.071}, "sites": [["La", "4e", 0, 0, 0.1765], ["Sc", "4c", 0, 0.5, 0], ["P", "4e", 0, 0, 0.3845]], "relaxed_in": "r²SCAN", "starting_structure": "a guess, made by putting other elements into another crystal's structure, and relaxing or resizing it with learned potentials"}, "ground_state": {"method": "r²SCAN", "program": "dft", "energy_above_hull_meV_per_atom": 39, "magnetic_order": "antiferromagnetic", "kind_of_order_is_decided_in_this_method": false}, "notes_on_the_results": {"notes": ["No value is given. PBEsol loses its moments, so the response would be of another state than the ground state's. Either state may be the real one.", "The remaining notes are on the crystal's structure and ground state.", "The magnetic order is undecided, since the lowest states are too close to rank with confidence. DFT often gives a metal weak moments that the real one lacks, so this one's may not be real.", "In its magnetic order, a distortion strains the crystal by up to 0.4% and shifts atoms by up to 0.02 Å, which is averaged out in the structure that is given."]}, "run_times": {"this_property": ["PBEsol single point (24 atoms, 16 k-points, spin-polarised): 47 s on 4 vCPUs (Intel Xeon).", "PBEsol single point, 2 runs (24 atoms, 240 k-points): 21 s and 46 s (spin-polarised) on 16 vCPUs (Intel Xeon).", "PBEsol relaxation (24 atoms, 80 k-points, spin-polarised, 6 steps): 45 s on 16 vCPUs (Intel Xeon).", "Together these used 33 vCPU-minutes."]}}